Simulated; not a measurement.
{"formula": "MoRu2", "space_group": "C2/m", "property": "optical response and colour of a metal", "method": {"name": "r²SCAN", "program": "dft", "known_error": "In our tests on 21 metals, its reflectance near 633 nm missed the measured one by 4 percentage points in the median, but by 19 to 28 in copper, TiN and AuAl₂, and in an earlier test by 38 in VN."}, "notes": ["The spectrum is that of independent particles, without local fields or spin–orbit coupling. The free electrons' damping isn't calculated, but taken as 0.1 eV. The transitions between bands are smeared by 0.1 eV, and their lifetimes, which would smooth peaks and dips, are left out.", "A reflectance is a flat surface's at normal incidence, and the colour is that of its mirror reflection in daylight. They and ε are means over polarisations. The film is free-standing and has that mean ε, and the sunlight is AM1.5G. The sphere is far smaller than the wavelength, and a value for a range is a mean over photon energy. The dip is the lowest clear local minimum from 390 to 750 nm, and its place is only rough.", "The lowest plasmon is taken as the first energy at which ε₁ rises through zero with an ε₂ under 2, or under 5 if that zero is sharp. The strongest peak of energy loss can lie far higher. Over 8 eV ε₁ often grazes zero, so the plasmon can be many eV wide, and another zero could have counted. Its energy hasn't been tested against measurement."], "values": {"unscreened_plasma_energy_of_free_electrons_eV": 5.68, "least_unscreened_plasma_energy_over_polarisations_eV": 5.08, "polarisation_of_plasmon_and_onset": "in the direction in which the crystal conducts best", "lowest_plasmon_eV": 11.06, "interband_onset_eV": null, "reflectance_percent": {"450 nm": 65, "550 nm": 64, "633 nm": 65, "650 nm": 66}, "permittivity_at_633_nm": {"ε1": -2.2, "ε2": 39}, "dip_in_reflectance": {"wavelength_nm": 550, "reflectance_percent": 64}, "interband_ε2": {"0.5 eV": 142, "0.75 eV": 95, "1 eV": 67, "1.25 eV": 56, "1.5 eV": 46, "2 eV": 39, "3 eV": 35, "5 eV": 12}, "plasmonic_quality_−ε1/ε2_at_633_nm": 0.05, "colour_CIELAB": {"L*": 84, "a*": 1, "b*": -1, "C*": 1}, "sunlight_absorbed_by_an_opaque_piece_percent": 30, "daylight_through_a_10_nm_film_percent": 10, "width_of_hyperbolic_range_eV": 0.0, "absorption_of_a_small_sphere_in_water_um2_per_um3": {"400 to 700 nm": 6.9, "700 to 1350 nm": 2.7}, "mean_interband_ε2_from_800_to_2500_nm": 75}, "structure": {"cell": {"a": 9.966, "b": 2.728, "c": 6.459, "beta": 104.04}, "sites": [["Mo", "4i", 0.0326, 0, 0.2999], ["Ru", "4i", 0.3037, 0, 0.3636], ["Ru", "4i", 0.3572, 0, 0.975]], "relaxed_in": "r²SCAN", "starting_structure": "a calculated one from the Alexandria database"}, "ground_state": {"method": "r²SCAN", "program": "dft", "energy_above_hull_meV_per_atom": 53, "magnetic_order": "none"}, "notes_on_the_results": {"notes": ["The free electrons' plasma energy is 5.68 eV (6.4 along b, 5.5 at 33° from a and 5.1 at 47° from c). The plasmon is given for light polarised in the direction in which the crystal conducts best. That polarisation's ε₁ first rises through zero at 1.50 eV, but with an ε₂ of 46 that is too damped to count as a plasmon. The lowest zero that is sharp, or has little loss, is the plasmon at 11.06 eV.", "For light polarised in the direction in which the crystal conducts best, the ε₂ of the transitions between bands is already over 1 at 0.3 eV, the lowest energy that is looked at, so no onset is given. A clear window, in which it stays under 1 just above the plasmon, is looked for only where the plasmon lies under 5 eV.", "At 633 nm, by axis, ε is −13 + 40i at 32° from c, 2.7 + 42i along b and 3.5 + 36i at 46° from a. Depending on the polarisation, the reflectance runs from 62 to 70%, a contrast of 8 points.", "The absorption of a small sphere of it in water has no strong, clear peak between 0.5 and 5 eV, but rises to 28 μm² per μm³ by 5 eV. The sphere's plasmon needs ε₁ near −3.5 and a small ε₂.", "From 1.50 eV to 2.71 eV, ε₁ is negative for one polarisation and positive for another. But to count as hyperbolic it has to be larger in size than ε₂ in both, and no such range is 0.05 eV wide. Within that stretch it comes nearest at 2.24 eV, where ε is −8.0 + 35i at 25° from c and 7.9 + 35i at 39° from a."]}, "run_times": {"this_property": ["r²SCAN single point with independent-particle optics (6 atoms, 768 k-points, 384-point k-mesh for the optics, 105 bands, k·p interpolation between the k-points): 2.8 min on 4 vCPUs (Intel Xeon Platinum 8488C)."]}}